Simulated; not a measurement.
{"material": "Pd(111) on HfSiO₄(100) (zircon structure)", "family": "metal films on oxides and halides", "design": {"metal": "Pd(111)", "substrate": "HfSiO4(100)"}, "interface": "Pd(111) on HfSiO₄(100) (zircon structure)", "metal_structure": "fcc", "model": "A clean film on a clean face, at 0 K. It is strained to a common cell with at least six of its atoms to a layer, and never to a smaller one or a multiple of that, even where the two lattices match, so it usually meets the face at many different sites. The work of adhesion is the work to part them, or twice the metal's surface energy if that is less. The contact angle follows from it by the Young–Dupré equation.", "method": "r²SCAN+rVV10 with PAW at 450 eV, in the DFT code. The learned potential PET-MAD searched for the face's reconstruction and the film's placing, and DFT relaxed the lowest that it found, with the ceramic's lower half held and the film's outer layers rigid. There is no dipole correction. Each material's crystal and surface energy, and an insulator's band edges, were calculated once beforehand, and aren't among this design's timed runs.", "check_against_measurements": {"summary": "The work of adhesion was compared with published wetting, mostly read at second hand (Harding 1970, Ogino 1973, Li 1992, Gladkikh 2015, and others). Nearly all is of liquid drops, whose works were divided by 0.78, the median ratio of the liquids' measured tensions to the calculated surface energies. On 46 pairs, changes were 0.73 J/m² off, against 0.84 for predicting none, but changes of substrate alone were no better than predicting none, and Fe, Co and Ni on silica came out about 1 J/m² too low. So the least change is supported only for a change of metal. A single contact angle, fitted to all pairs, does better, at 0.60. Pairs that reacted in the laboratory were left out, though some are allowed here, such as Ti on MgO. The angle was not scored, and the height and the barrier are unchecked. Three pairs that were found later, on Y₂O₃ and BaTiO₃, were missed by 0.4 to 0.6 J/m², and leave those figures nearly as they are. Only 16 of the listed crystals were compared, so the rest are unchecked, as are films of Sb, Bi and compounds.", "properties": {"work of adhesion": {"bar": "missed, with an error in a change of 0.73 J/m² where at most 0.45 was allowed, and 73% of signs right where 80% were needed", "least_change_taken_as_resolved": "0.8 J/m²"}}, "failed": {"a work of adhesion's change between two substrates": "an error in a change of 0.68 J/m², against a bar of 0.45 and 0.60 for predicting no change"}}, "warnings": ["To fit the cell, the film is strained by over 7% in one direction, far more than a thick film would hold. The work to part is that strained film's, while the metal's surface energy, which sets the contact angle and caps the work of adhesion, is the unstrained one."], "work_of_adhesion_J_per_m2": 1.01, "work_to_part_J_per_m2": 1.01, "work_to_part_before_sides_relax_J_per_m2": 1.23, "work_to_part_by_PET_MAD_J_per_m2": 0.59, "contact_angle_degrees": 118, "metal_surface_energy_J_per_m2": 1.89, "ceramic_surface_energy_mean_of_both_faces_J_per_m2": 1.37, "first_layer_above_highest_ceramic_atom_angstrom": 1.94, "first_layer_to_nearest_ceramic_atom": {"Pd–O": {"least_angstrom": 2.12, "mean_angstrom": 2.69}, "Pd–Hf": {"least_angstrom": 3.04, "mean_angstrom": 3.59}, "Pd–Si": {"least_angstrom": 3.23, "mean_angstrom": 3.59}}, "in_the_top_angstrom_of_a_cell_of_the_bare_face": "2 O", "area_angstrom2": 78.3, "film_principal_strains": [0.0837, -0.0815], "angle_as_laid_between_film_shortest_in_plane_bond_and_face_shortest_repeat_degrees": 0.0, "k_mesh": [4, 2, 1], "electron_barrier_with_HSE06_edges_eV": 3.26, "ceramic_HSE06_gap_on_its_mesh_eV": 7.3, "barrier_range_over_the_middle_atoms_eV": 0.43, "barrier_definition": "The bulk's HSE06 conduction edge, lined up on the electrostatic potential at the slab's middle atoms, less the slab's r²SCAN+rVV10 Fermi level. The range is the span of those atoms' line-ups. That span is between single sites of a thin, relaxed slab, and isn't the mean's error. In 173 test designs the innermost atoms alone moved the mean by at most about 0.25 eV.", "bulk_HSE06_and_r2SCAN_edges_seconds_on_16_CPUs": 36, "structure_relaxed_by_PET_MAD": {"cell_angstrom": [[5.964, 0.0, 0.0], [0.0, 13.133, 0.0], [0.0, 0.0, 28.638]], "elements": ["O", "O", "O", "O", "Hf", "Hf", "Si", "Si", "O", "O", "O", "O", "Hf", "Hf", "Si", "Si", "O", "O", "O", "O", "O", "O", "O", "O", "O", "O", "O", "O", "Hf", "Hf", "Si", "Si", "O", "O", "O", "O", "Hf", "Hf", "Si", "Si", "O", "O", "O", "O", "O", "O", "O", "O", "O", "O", "O", "O", "Hf", "Hf", "O", "O", "Si", "Si", "O", "O", "Hf", "Hf", "Si", "Si", "O", "O", "O", "O", "O", "O", "O", "O", "Pd", "Pd", "Pd", "Pd", "Pd", "Pd", "Pd", "Pd", "Pd", "Pd", "Pd", "Pd", "Pd", "Pd", "Pd", "Pd", "Pd", "Pd", "Pd", "Pd", "Pd", "Pd", "Pd", "Pd", "Pd", "Pd", "Pd", "Pd", "Pd", "Pd", "Pd", "Pd", "Pd", "Pd", "Pd", "Pd", "Pd", "Pd", "Pd", "Pd", "Pd", "Pd", "Pd", "Pd", "Pd", "Pd", "Pd", "Pd"], "positions_angstrom": [[2.48, 1.641, 5.5], [2.48, 8.208, 5.5], [3.483, 4.925, 5.5], [3.483, 11.491, 5.5], [5.156, 4.925, 6.723], [5.156, 11.491, 6.723], [3.689, 1.642, 6.557], [3.689, 8.208, 6.557], [4.838, 2.825, 6.553], [4.838, 9.391, 6.553], [4.838, 0.458, 6.553], [4.838, 7.025, 6.553], [0.808, 1.642, 6.723], [0.808, 8.208, 6.723], [2.274, 4.925, 6.557], [2.274, 11.491, 6.557], [1.126, 6.108, 6.553], [1.126, 12.674, 6.553], [1.126, 3.742, 6.553], [1.126, 10.308, 6.553], [2.705, 1.642, 7.901], [2.705, 8.208, 7.901], [3.259, 4.925, 7.901], [3.259, 11.492, 7.901], [5.618, 4.925, 8.747], [5.618, 11.492, 8.747], [0.346, 1.642, 8.747], [0.346, 8.208, 8.747], [2.237, 1.642, 9.956], [2.237, 8.208, 9.956], [0.746, 4.925, 9.956], [0.746, 11.492, 9.956], [1.82, 6.139, 9.956], [1.82, 12.706, 9.956], [1.82, 3.711, 9.956], [1.82, 10.277, 9.956], [3.728, 4.925, 9.956], [3.728, 11.492, 9.956], [5.219, 1.642, 9.956], [5.219, 8.208, 9.956], [4.144, 2.856, 9.956], [4.144, 9.423, 9.956], [4.144, 0.427, 9.956], [4.144, 6.994, 9.956], [5.638, 4.922, 11.187], [5.639, 11.49, 11.192], [0.326, 1.648, 11.188], [0.323, 8.212, 11.193], [2.673, 1.649, 12.036], [2.67, 8.225, 12.034], [3.294, 4.918, 12.038], [3.294, 11.477, 12.036], [5.215, 4.923, 13.214], [5.198, 11.5, 13.237], [4.815, 2.842, 13.327], [4.814, 9.412, 13.338], [3.696, 1.644, 13.316], [3.715, 8.202, 13.292], [4.815, 0.451, 13.319], [4.828, 7.009, 13.276], [0.758, 1.644, 13.216], [0.758, 8.205, 13.233], [2.271, 4.928, 13.317], [2.245, 11.496, 13.29], [1.15, 6.12, 13.314], [1.136, 12.692, 13.27], [1.152, 3.73, 13.325], [1.141, 10.29, 13.331], [2.528, 1.643, 14.434], [2.559, 8.167, 14.42], [3.444, 4.938, 14.428], [3.392, 11.532, 14.426], [4.404, 5.453, 16.359], [7.287, 5.455, 16.4], [5.86, 7.653, 16.272], [4.399, 9.832, 16.46], [8.834, 7.647, 16.471], [7.282, 9.826, 16.437], [5.844, 12.007, 16.284], [4.391, 14.191, 16.436], [8.78, 12.005, 16.448], [7.279, 14.218, 16.349], [5.839, 3.265, 16.373], [8.826, 3.254, 16.508], [4.357, 3.656, 18.681], [7.309, 3.68, 18.672], [5.796, 5.853, 18.601], [4.354, 8.044, 18.654], [8.812, 5.857, 18.648], [7.289, 8.028, 18.657], [5.848, 10.246, 18.673], [4.366, 12.416, 18.654], [8.817, 10.217, 18.682], [7.354, 12.416, 18.625], [5.868, 14.597, 18.629], [8.824, 14.607, 18.666], [4.346, 1.959, 20.892], [7.328, 1.959, 20.892], [5.837, 4.148, 20.892], [4.346, 6.337, 20.892], [8.819, 4.148, 20.892], [7.328, 6.337, 20.892], [5.837, 8.526, 20.892], [4.346, 10.714, 20.892], [8.819, 8.526, 20.892], [7.328, 10.714, 20.892], [5.837, 12.903, 20.892], [8.819, 12.903, 20.892], [4.346, 4.877, 23.138], [7.328, 4.877, 23.138], [5.837, 7.066, 23.138], [4.346, 9.255, 23.138], [8.819, 7.066, 23.138], [7.328, 9.255, 23.138], [5.837, 11.444, 23.138], [4.346, 13.633, 23.138], [8.819, 11.444, 23.138], [7.328, 13.633, 23.138], [5.837, 2.689, 23.138], [8.819, 2.689, 23.138]]}, "structure_relaxed_by_DFT": {"cell_angstrom": [[5.964, 0.0, 0.0], [0.0, 13.133, 0.0], [0.0, 0.0, 28.638]], "elements": ["O", "O", "O", "O", "Hf", "Hf", "Si", "Si", "O", "O", "O", "O", "Hf", "Hf", "Si", "Si", "O", "O", "O", "O", "O", "O", "O", "O", "O", "O", "O", "O", "Hf", "Hf", "Si", "Si", "O", "O", "O", "O", "Hf", "Hf", "Si", "Si", "O", "O", "O", "O", "O", "O", "O", "O", "O", "O", "O", "O", "Hf", "Hf", "O", "O", "Si", "Si", "O", "O", "Hf", "Hf", "Si", "Si", "O", "O", "O", "O", "O", "O", "O", "O", "Pd", "Pd", "Pd", "Pd", "Pd", "Pd", "Pd", "Pd", "Pd", "Pd", "Pd", "Pd", "Pd", "Pd", "Pd", "Pd", "Pd", "Pd", "Pd", "Pd", "Pd", "Pd", "Pd", "Pd", "Pd", "Pd", "Pd", "Pd", "Pd", "Pd", "Pd", "Pd", "Pd", "Pd", "Pd", "Pd", "Pd", "Pd", "Pd", "Pd", "Pd", "Pd", "Pd", "Pd", "Pd", "Pd", "Pd", "Pd"], "positions_angstrom": [[2.48, 1.641, 5.5], [2.48, 8.208, 5.5], [3.483, 4.925, 5.5], [3.483, 11.491, 5.5], [5.156, 4.925, 6.723], [5.156, 11.491, 6.723], [3.689, 1.642, 6.557], [3.689, 8.208, 6.557], [4.838, 2.825, 6.553], [4.838, 9.391, 6.553], [4.838, 0.458, 6.553], [4.838, 7.025, 6.553], [0.808, 1.642, 6.723], [0.808, 8.208, 6.723], [2.274, 4.925, 6.557], [2.274, 11.491, 6.557], [1.126, 6.108, 6.553], [1.126, 12.674, 6.553], [1.126, 3.742, 6.553], [1.126, 10.308, 6.553], [2.705, 1.642, 7.901], [2.705, 8.208, 7.901], [3.259, 4.925, 7.901], [3.259, 11.492, 7.901], [5.618, 4.925, 8.747], [5.618, 11.492, 8.747], [0.346, 1.642, 8.747], [0.346, 8.208, 8.747], [2.237, 1.642, 9.956], [2.237, 8.208, 9.956], [0.746, 4.925, 9.956], [0.746, 11.492, 9.956], [1.82, 6.139, 9.956], [1.82, 12.706, 9.956], [1.82, 3.711, 9.956], [1.82, 10.277, 9.956], [3.728, 4.925, 9.956], [3.728, 11.492, 9.956], [5.219, 1.642, 9.956], [5.219, 8.208, 9.956], [4.144, 2.856, 9.956], [4.144, 9.423, 9.956], [4.144, 0.427, 9.956], [4.144, 6.994, 9.956], [5.63, 4.919, 11.173], [5.633, 11.49, 11.179], [0.334, 1.648, 11.174], [0.33, 8.21, 11.179], [2.672, 1.65, 12.005], [2.669, 8.227, 12.002], [3.292, 4.916, 12.006], [3.293, 11.474, 12.002], [5.212, 4.923, 13.216], [5.199, 11.5, 13.26], [4.818, 2.844, 13.273], [4.812, 9.411, 13.303], [3.705, 1.646, 13.272], [3.721, 8.202, 13.247], [4.813, 0.449, 13.275], [4.821, 7.0, 13.218], [0.757, 1.642, 13.221], [0.753, 8.202, 13.252], [2.26, 4.926, 13.273], [2.233, 11.495, 13.24], [1.148, 6.12, 13.266], [1.138, 12.7, 13.216], [1.151, 3.725, 13.276], [1.141, 10.286, 13.291], [2.537, 1.652, 14.393], [2.567, 8.16, 14.376], [3.434, 4.928, 14.386], [3.377, 11.531, 14.378], [4.415, 5.407, 16.295], [7.292, 5.396, 16.36], [5.879, 7.608, 16.197], [4.4, 9.774, 16.386], [8.837, 7.582, 16.396], [7.308, 9.773, 16.376], [5.856, 11.938, 16.198], [4.404, 14.122, 16.382], [8.792, 11.952, 16.386], [7.273, 14.158, 16.286], [5.834, 3.206, 16.309], [8.833, 3.189, 16.411], [4.349, 3.668, 18.599], [7.322, 3.686, 18.596], [5.794, 5.87, 18.527], [4.36, 8.061, 18.581], [8.823, 5.866, 18.574], [7.304, 8.04, 18.592], [5.858, 10.261, 18.586], [4.371, 12.422, 18.588], [8.825, 10.226, 18.612], [7.358, 12.435, 18.551], [5.866, 14.618, 18.565], [8.827, 14.61, 18.591], [4.35, 1.981, 20.806], [7.332, 1.981, 20.806], [5.841, 4.17, 20.806], [4.35, 6.359, 20.806], [8.823, 4.17, 20.806], [7.332, 6.359, 20.806], [5.841, 8.548, 20.806], [4.35, 10.736, 20.806], [8.823, 8.548, 20.806], [7.332, 10.736, 20.806], [5.841, 12.925, 20.806], [8.823, 12.925, 20.806], [4.35, 4.899, 23.053], [7.332, 4.899, 23.053], [5.841, 7.088, 23.053], [4.35, 9.277, 23.053], [8.823, 7.088, 23.053], [7.332, 9.277, 23.053], [5.841, 11.466, 23.053], [4.35, 13.655, 23.053], [8.823, 11.466, 23.053], [7.332, 13.655, 23.053], [5.841, 2.711, 23.053], [8.823, 2.711, 23.053]]}, "run_times": ["search of a film's placings with PET-MAD (120 atoms): 76 s on 16 vCPUs (AMD EPYC).", "r²SCAN+rVV10 relaxation of a slab, 5 runs (48 to 120 atoms): 22 to 348 s each on 16 vCPUs (AMD EPYC, Intel Xeon).", "r²SCAN+rVV10 levels of a slab (120 atoms): 92 s on 16 vCPUs (AMD EPYC)."]}